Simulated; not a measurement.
{"formula": "AgNpTiO6", "space_group": "P-31c", "property": "band gap", "method": {"name": "HSE06, without phonons or spin–orbit coupling, but for the values that name the coupling", "program": "dft", "known_error": "In our three tests on gaps that end in an empty f level, HSE06 without spin–orbit coupling lay 0 to 1.1 eV above the measured optical gap."}, "notes": ["The change that spin–orbit coupling makes to the gap is from HSE06 made self-consistent with it."], "values": {"band_gap_eV": 1.88, "gap_type": "indirect", "valence_top_at": "M", "conduction_bottom_at": "Γ", "least_direct_gap_eV": 1.95, "least_direct_gap_at": "M", "band_gap_with_spin_orbit_eV": 1.57, "least_direct_gap_with_spin_orbit_eV": 1.63}, "structure": {"cell": {"a": 5.372, "c": 9.618}, "sites": [["Ag", "2b", 0, 0, 0], ["Np", "2c", "1/3", "2/3", 0.25], ["Ti", "2d", "2/3", "1/3", 0.25], ["O", "12i", 0.0073, 0.3761, 0.6415]], "relaxed_in": "r²SCAN", "starting_structure": "a calculated one from the Alexandria database"}, "ground_state": {"method": "r²SCAN", "program": "dft", "energy_above_hull_meV_per_atom": 74, "band_gap_eV": 0.53, "band_gap_with_spin_orbit_eV": 0.38, "magnetic_order": "none"}, "notes_on_the_results": {"notes": ["The coupling changes the ground state's gap by at most a third, and on average narrows its direct gaps by under a third of the least one, so the bands are taken not to be inverted by it."]}, "run_times": {"this_property": ["HSE06 single point with band energies (18 atoms, 75 k-points, bands at 3 k-points): 2.2 min on 16 vCPUs (Intel Xeon).", "HSE06+SOC single point with band energies (18 atoms, 75 k-points, bands at 1 k-point): 3.8 min on 32 vCPUs (AMD EPYC).", "Together these used 2.6 vCPU-hours."]}}